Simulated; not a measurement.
{"formula": "Sc2CoGa2", "space_group": "C2/m", "property": "plasma frequency and Fermi velocity", "method": {"name": "r²SCAN", "program": "The DFT code and BoltzTraP2 26.3.1", "known_error": "In our tests on 28 metals, its plasma frequencies missed the measured ones by 13% in the median and were mostly too high, most of all in the magnets Fe and FeSn, at 1.7 and 2.6 times the measured."}, "notes": ["BoltzTraP2 interpolated the bands from 2450 irreducible k-points. The sums over the Fermi surface are at 300 K, without spin–orbit coupling, averaged over magnetic domains. The plasma frequency is Drude's, unscreened. All electrons are taken to have one mean free path λ, which isn't calculated. Correlations that make electrons heavier are left out.", "These are the figures of the magnetic order that is given, and can change much with that order.", "The remaining notes are on the crystal's structure and ground state.", "r²SCAN puts the magnetic metals Cr, Fe and Co too low in energy beside many of their compounds, so one that has been made can seem unstable, most of all where that element is among its competing phases."], "caution": "The crystal's structure or ground state is in some doubt; see the notes after the results.", "structure": {"cell": {"a": 10.191, "b": 3.717, "c": 10.134, "beta": 115.07}, "sites": [["Sc", "4i", 0.0063, 0, 0.3303], ["Sc", "4i", 0.193, 0, 0.1259], ["Co", "4i", 0.2933, 0, 0.6714], ["Ga", "4i", 0.3478, 0, 0.4453], ["Ga", "4i", 0.4701, 0, 0.1105]], "relaxed_in": "r²SCAN", "starting_structure": "a calculated one from the Alexandria database"}, "values": {"plasma_frequency_eV": 2.31, "rms_fermi_velocity_1e5_m_per_s": 2.66, "resistivity_times_mean_free_path_1e-16_ohm_m2": 27.4, "lowest_plasma_frequency_eV": 1.36, "highest_plasma_frequency_eV": 3.31, "resistivity_times_mean_free_path_along_best_axis_1e-16_ohm_m2": 14.6, "resistivity_times_mean_free_path_along_worst_axis_1e-16_ohm_m2": 65.1}, "ground_state": {"method": "r²SCAN", "program": "dft", "energy_above_hull_meV_per_atom": 56, "magnetic_order": "antiferromagnetic"}, "notes_on_the_results": {"notes": ["The plasma frequency is 3.31 eV along b, 1.77 at 8° from a and 1.36 at 8° from the normal to the ab plane, with a root mean square of 2.31. On their own k-mesh, these sums have 0.50 states per eV and atom at the Fermi level.", "The resistivity times λ is 14.6 × 10⁻¹⁶ Ω m² along b, 39.2 at 5° from a and 65.1 at 5° from the normal to the ab plane, with a harmonic mean of 27.4.", "The remaining notes are on the crystal's structure and ground state.", "DFT often gives a metal weak moments that the real one lacks, so this one's may not be real."]}, "run_times": {"this_property": ["r²SCAN single point with band energies, 12 runs (20 atoms, 400 k-points, spin-polarised): from 2.3 min (bands at 121 k-points) to 4.5 min (bands at 320 k-points) on 16 vCPUs, summing to 40 min.", "BoltzTraP2, band interpolation and Boltzmann transport, 4 runs (20 atoms): from 3 s (20 bands, 121 irreducible k-points) to 25 s (22 bands, 2,450 irreducible k-points) on 4 vCPUs (Intel Xeon), summing to 38 s.", "Together these used 11 vCPU-hours."]}}